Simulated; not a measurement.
{"formula": "Ti5Si2As2", "space_group": "Cmce", "property": "optical response and colour of a metal", "method": {"name": "r²SCAN", "program": "dft", "known_error": "In our tests on 21 metals, its reflectance near 633 nm missed the measured one by 4 percentage points in the median, but by 19 to 28 in copper, TiN and AuAl₂, and in an earlier test by 38 in VN."}, "notes": ["The spectrum is that of independent particles, without local fields or spin–orbit coupling. The free electrons' damping isn't calculated, but taken as 0.1 eV. The transitions between bands are smeared by 0.1 eV, and their lifetimes, which would smooth peaks and dips, are left out.", "A reflectance is a flat surface's at normal incidence, and the colour is that of its mirror reflection in daylight. They and ε are means over polarisations. The film is free-standing and has that mean ε, and the sunlight is AM1.5G. The sphere is far smaller than the wavelength, and a value for a range is a mean over photon energy.", "The lowest plasmon is taken as the first energy at which ε₁ rises through zero with an ε₂ under 2, or under 5 if that zero is sharp. The strongest peak of energy loss can lie far higher. Over 8 eV ε₁ often grazes zero, so the plasmon can be many eV wide, and another zero could have counted. Its energy hasn't been tested against measurement."], "values": {"unscreened_plasma_energy_of_free_electrons_eV": 1.92, "least_unscreened_plasma_energy_over_polarisations_eV": 1.58, "polarisation_of_plasmon_and_onset": "along a", "lowest_plasmon_eV": 19.36, "interband_onset_eV": null, "reflectance_percent": {"450 nm": 44, "550 nm": 43, "633 nm": 46, "650 nm": 47}, "permittivity_at_633_nm": {"ε1": 2.0, "ε2": 15}, "interband_ε2": {"0.5 eV": 75, "0.75 eV": 50, "1 eV": 37, "1.25 eV": 27, "1.5 eV": 22, "2 eV": 14, "3 eV": 14, "5 eV": 11}, "colour_CIELAB": {"L*": 72, "a*": 3, "b*": 0, "C*": 3}, "sunlight_absorbed_by_an_opaque_piece_percent": 47, "daylight_through_a_10_nm_film_percent": 32, "width_of_hyperbolic_range_eV": 0.0, "absorption_of_a_small_sphere_in_water_um2_per_um3": {"400 to 700 nm": 15, "700 to 1350 nm": 6.0}, "mean_interband_ε2_from_800_to_2500_nm": 39}, "structure": {"cell": {"a": 12.75, "b": 6.699, "c": 6.624}, "sites": [["Ti", "4a", 0, 0, 0], ["Ti", "16g", 0.1337, 0.1641, 0.3344], ["Si", "8f", 0, 0.1287, 0.6273], ["As", "8d", 0.2034, 0, 0]], "relaxed_in": "r²SCAN", "starting_structure": "a calculated one from the Alexandria database"}, "ground_state": {"method": "r²SCAN", "program": "dft", "energy_above_hull_meV_per_atom": 0, "magnetic_order": "none"}, "notes_on_the_results": {"notes": ["The free electrons' plasma energy is 1.92 eV (2.1 along a, 2.0 along b and 1.6 along c). The plasmon is given for light polarised along a, where the crystal conducts best. That polarisation's ε₁ first rises through zero at 1.66 eV, but with an ε₂ of 15 that is too damped to count as a plasmon. The lowest zero that is sharp, or has little loss, is the plasmon at 19.36 eV.", "For light polarised along a, the ε₂ of the transitions between bands is already over 1 at 0.3 eV, the lowest energy that is looked at, so no onset is given. A clear window, in which it stays under 1 just above the plasmon, is looked for only where the plasmon lies under 5 eV.", "At 633 nm, depending on the polarisation, it reflects 43% along a, 47% along b and 49% along c, a contrast of 5 points by the unrounded values.", "The absorption of a small sphere of it in water has no strong, clear peak between 0.5 and 5 eV, but rises to 43 μm² per μm³ by 5 eV. The sphere's plasmon needs ε₁ near −3.5 and a small ε₂.", "From 0.3 eV, the lowest energy that is looked at, to 1.06 eV, ε₁ is negative for one polarisation and positive for another, and that is the widest of several such stretches. But to count as hyperbolic it has to be larger in size than ε₂ in both, and no such range is 0.05 eV wide. Within that stretch it comes nearest at 0.52 eV, where ε is −15 + 77i along a, −2.0 + 71i along b and 26 + 76i along c."]}, "run_times": {"this_property": ["r²SCAN single point with independent-particle optics (18 atoms, 240 k-points, 120-point k-mesh for the optics, 234 bands, k·p interpolation between the k-points): 65 s on 16 vCPUs (AMD EPYC)."]}}